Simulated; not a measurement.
{"material": "amorphous Ga₂₂Se₇₈", "family": "selector and phase-change alloys", "design": {"base": "Se", "second": "Ga", "second_percent": 22, "third": null, "third_percent": 0, "fourth": null, "fourth_percent": 0}, "nominal_atomic_percent": {"Ga": 22.0, "Se": 78.0}, "method": "One cell of this glass, which learned potentials quenched from the melt and DFT then relaxed. One cell's values scatter about the glass's. The melts were cooled under a load, which was chosen to bring six trial glasses near their measured densities. So fast a quench leaves more disorder than a real glass has, and the composition may really crystallise or unmix. VASP then calculated the cells in r²SCAN+rVV10 at one k-point, without spin. A cell counts as relaxed if no force is over 0.15 eV/Å. A learned potential proposes how the ions follow a strain or a field, and directions in which it slides are pinned. That can leave one cell's modulus a fifth too high. The moduli are Voigt's averages, an upper bound. Neighbours are counted within 0.4 Å of the sum of their covalent radii but not across four-membered rings, and their means are over the atoms. The mean bond length averages each kind of bond's median. The formation energy is from the elements' crystals and molecules, whose runs had their own cutoff and k-meshes, with no correction. The electrons' responses are plain r²SCAN's. The spectrum is of independent electrons on a finer mesh, with the empty bands raised by HSE06's shift. Tauc's line is fitted where α is 100,000 to 400,000 per cm. The index is at 1550 nm, from that spectrum alone. The index leaves out the defects' absorption, below the Tauc gap or under 0.25 eV in r²SCAN. A nearly gapless cell's index can be a fifth from the others'.", "check_against_measurements": {"summary": "Against measurements on chalcogenide films and glasses, this method's mean error, and its root-mean-square error in a change, were: density 3% low and 4% (32 cases, and 1 with no value); Young's modulus 14% low and 20% (32 cases); index 7% high and 11% (18 cases); dielectric constant κ 4% high and 24% (8 cases, and 2 with no value); Tauc gap 22% low and 29% (27 cases). Over amorphous materials of all sorts, they were 1% high and 2% for 50 bond lengths, and 1% high and 13% for 53 coordination numbers. Between like materials the Tauc gap did no better than predicting no change. There were too few cases to judge dielectric constant κ. No formation energy or thermal conductivity was compared.", "properties": {"density": {"bar": "met", "least_change_taken_as_resolved": "10%"}, "Young's modulus": {"bar": "missed, with an error in a change of 20%, against a bar of 13% and 44% for predicting no change", "least_change_taken_as_resolved": "22%"}, "refractive index": {"bar": "missed, with an error in a change of 11%, against a bar of 3.5% and 22% for predicting no change", "least_change_taken_as_resolved": "13%"}, "mean bond length": {"bar": "missed, with an error in a change of 2.7% among films, against a bar of 2% and 22% for predicting no change", "least_change_taken_as_resolved": "4%"}, "mean coordination number": {"bar": "missed, with an error in a change of 13% (15% among films), against a bar of 10% and 69% for predicting no change", "least_change_taken_as_resolved": "17%"}}, "failed": {"Tauc gap, between like materials": "an error in a change of 29%, against a bar of 9% and 24% for predicting no change"}}, "atoms_in_the_cell": {"Ga": 22, "Se": 78}, "density_g_per_cm3": 4.521, "youngs_modulus_gpa": 19.515, "mean_coordination": 2.62, "mean_bond_length_angstrom": 2.404, "formation_energy_ev_per_atom": -0.266, "bulk_modulus_gpa": 15.695, "shear_modulus_gpa": 7.548, "failures": [], "structure_from_the_learned_potential": {"cubic_cell_side_angstrom": 14.184, "positions_angstrom": {"Ga": [[3.819, 11.652, 10.325], [10.261, 7.488, 14.093], [0.557, 9.786, 1.577], [13.044, 9.865, 13.053], [6.85, 5.506, 6.555], [7.489, 5.087, 13.895], [9.251, 7.983, 7.221], [9.814, 3.878, 7.754], [6.59, 12.305, 12.606], [0.941, 10.398, 5.256], [8.546, 6.049, 10.113], [7.284, 12.719, 9.593], [10.698, 4.19, 1.478], [5.301, 14.088, 1.479], [3.546, 11.536, 13.974], [11.183, 5.933, 4.796], [3.681, 11.225, 3.478], [8.69, 13.486, 1.355], [4.075, 12.057, 6.641], [10.182, 13.033, 11.856], [11.674, 11.64, 1.041], [6.93, 13.255, 4.713]], "Se": [[9.644, 7.998, 10.882], [8.771, 11.371, 2.488], [10.697, 9.921, 13.827], [7.264, 7.153, 8.326], [2.626, 6.329, 13.335], [6.341, 11.077, 8.095], [11.78, 6.393, 1.5], [2.981, 9.861, 1.63], [7.934, 7.317, 0.349], [1.14, 4.83, 1.722], [6.622, 5.502, 11.554], [10.085, 14.173, 5.565], [5.344, 13.529, 10.88], [13.942, 11.759, 0.318], [12.015, 2.991, 7.139], [1.39, 2.984, 6.086], [5.434, 3.979, 0.498], [6.397, 3.276, 10.754], [9.137, 3.394, 14.099], [1.482, 8.53, 10.628], [2.089, 12.448, 4.744], [7.458, 6.538, 4.443], [8.662, 12.33, 6.118], [0.033, 6.78, 9.906], [0.704, 2.73, 9.977], [3.387, 7.409, 11.308], [14.151, 7.204, 6.276], [10.73, 13.689, 0.072], [0.496, 1.153, 13.241], [11.304, 6.833, 12.049], [5.336, 9.841, 9.838], [3.153, 13.752, 0.674], [2.503, 12.199, 8.398], [2.563, 8.659, 5.756], [10.799, 6.13, 7.145], [1.123, 1.807, 4.052], [8.089, 0.831, 3.348], [10.506, 7.615, 3.276], [12.244, 2.655, 3.922], [10.14, 3.863, 3.916], [8.475, 11.388, 11.342], [1.039, 5.96, 7.986], [6.045, 1.834, 2.728], [11.739, 10.132, 6.31], [7.753, 3.32, 6.729], [9.259, 0.933, 11.119], [4.615, 2.086, 8.061], [13.556, 5.438, 4.797], [12.379, 12.701, 10.933], [8.512, 8.59, 5.012], [12.108, 13.577, 6.536], [8.823, 0.206, 8.915], [13.743, 3.817, 11.661], [4.447, 5.37, 6.402], [9.819, 4.092, 10.109], [11.005, 11.459, 3.27], [4.151, 3.34, 10.087], [5.122, 14.105, 5.947], [12.555, 1.957, 12.508], [4.771, 4.754, 4.18], [2.288, 2.892, 2.327], [10.446, 9.785, 8.247], [2.164, 11.443, 12.025], [1.905, 6.518, 3.239], [4.582, 9.916, 5.383], [7.06, 0.089, 13.972], [3.693, 4.248, 13.143], [12.849, 10.397, 10.741], [5.87, 12.084, 2.826], [2.466, 1.402, 7.551], [12.246, 0.961, 8.282], [1.366, 0.606, 11.208], [12.436, 2.499, 1.548], [13.607, 9.536, 3.645], [4.205, 6.65, 2.903], [5.661, 10.505, 13.722], [13.835, 10.652, 7.3], [0.111, 8.134, 14.082]]}}, "structure_relaxed_by_dft": {"cubic_cell_side_angstrom": 14.138, "positions_angstrom": {"Ga": [[3.906, 11.504, 10.253], [10.236, 7.452, 14.099], [0.552, 9.651, 1.544], [12.975, 9.739, 13.01], [6.701, 5.371, 6.274], [7.445, 5.164, 13.787], [9.057, 7.908, 7.098], [9.704, 3.935, 7.729], [6.601, 12.264, 12.605], [0.995, 10.251, 5.24], [8.368, 6.136, 9.966], [7.352, 12.58, 9.607], [10.645, 4.234, 1.446], [5.266, 14.037, 1.516], [3.56, 11.487, 13.911], [11.113, 5.948, 4.782], [3.762, 11.043, 3.464], [8.677, 13.455, 1.375], [3.835, 12.07, 6.468], [10.223, 13.036, 11.843], [11.694, 11.662, 1.0], [6.929, 13.229, 4.777]], "Se": [[9.527, 8.066, 10.769], [8.843, 11.364, 2.601], [10.664, 9.889, 13.846], [7.042, 7.034, 8.09], [3.574, 7.051, 13.388], [6.784, 10.749, 8.166], [11.823, 6.367, 1.43], [2.982, 9.767, 1.588], [7.881, 7.374, 0.342], [1.14, 4.5, 1.772], [6.498, 5.704, 11.502], [10.37, 13.945, 5.344], [5.373, 13.407, 10.802], [13.954, 11.634, 0.263], [11.932, 3.071, 7.284], [1.116, 2.857, 6.281], [5.371, 3.884, 0.285], [6.261, 3.53, 10.582], [9.095, 3.479, 13.962], [1.412, 8.591, 10.619], [2.1, 12.354, 4.617], [7.174, 6.578, 4.208], [8.818, 12.295, 6.051], [0.054, 6.721, 9.912], [0.759, 2.825, 10.03], [3.466, 7.55, 11.051], [0.071, 7.047, 6.289], [10.723, 13.721, 0.108], [0.522, 1.166, 13.275], [11.154, 6.85, 11.939], [5.433, 9.659, 9.788], [3.131, 13.685, 0.674], [2.471, 11.995, 8.377], [2.635, 8.553, 5.75], [10.717, 6.181, 7.146], [0.849, 1.668, 4.281], [8.063, 0.831, 3.388], [10.406, 7.755, 3.396], [11.941, 2.633, 4.017], [9.919, 3.978, 3.872], [8.541, 11.363, 11.428], [1.157, 5.871, 8.054], [6.01, 1.829, 2.794], [11.814, 9.791, 6.42], [7.724, 3.255, 6.608], [9.27, 0.96, 11.075], [4.403, 2.211, 8.234], [13.468, 5.329, 4.821], [12.424, 12.629, 10.945], [8.496, 8.563, 4.85], [12.289, 13.616, 6.61], [8.684, 0.277, 8.903], [13.713, 3.971, 11.699], [4.351, 4.907, 5.832], [9.548, 4.13, 10.079], [11.102, 11.446, 3.272], [3.949, 3.776, 10.026], [5.376, 13.892, 6.409], [12.58, 2.082, 12.585], [5.007, 4.825, 3.591], [2.252, 2.654, 2.661], [10.291, 9.749, 8.192], [2.221, 11.336, 11.938], [1.823, 6.292, 3.148], [4.633, 9.879, 5.464], [7.039, 0.102, 13.953], [3.545, 4.712, 13.224], [12.704, 10.306, 10.708], [5.889, 12.052, 2.871], [2.329, 1.324, 7.67], [12.004, 1.016, 8.381], [1.361, 0.718, 11.177], [12.236, 2.407, 1.668], [13.586, 9.407, 3.632], [4.039, 6.77, 2.568], [5.685, 10.449, 13.718], [13.844, 10.584, 7.327], [0.131, 7.976, 13.984]]}}, "run_times": ["melt and quench on a learned NEP in LAMMPS, and an anneal on PET-MAD-S 1.6, 6 runs (100 atoms): 743 to 1,315 s each on 4 vCPUs (AMD EPYC, Intel Xeon).", "r²SCAN+rVV10 relaxation in VASP, 6 runs (100 atoms): 641 to 1,743 s each on 16 vCPUs (AMD EPYC, Intel Xeon).", "a step, with no result, 4 runs: 137 to 178 s each on 16 vCPUs (AMD EPYC).", "r²SCAN+rVV10 elastic constants in VASP, 5 runs (100 atoms): 860 to 2,572 s each on 16 vCPUs (AMD EPYC, Intel Xeon).", "HSE06 levels in VASP, 4 runs (100 atoms): 172 to 1,348 s each on 16 vCPUs (AMD EPYC).", "r²SCAN optical spectrum in VASP, 4 runs (100 atoms): 423 to 1,088 s each on 16 vCPUs (AMD EPYC, Intel Xeon).", "r²SCAN+rVV10 elastic constants in VASP, with no result: 298 s on 16 vCPUs (AMD EPYC)."]}